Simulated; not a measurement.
{"formula": "La2Ni4AuSn3", "space_group": "P-4m2", "property": "Bader charges", "method": {"name": "r²SCAN, with Bader's analysis of the density", "program": "our DFT code", "known_error": "In our tests on over 100 crystals, our DFT code's and VASP's mean charges of an element differed by 0.01 e in the median, and by about 0.3 e at most, in perchlorates, where our DFT code's match a calculation with all the electrons."}, "notes": ["Sites are numbered by element in the order of the structure's list, and are given only where an element's atoms differ by 0.05 e or more.", "A Bader charge is not an oxidation state: in a salt it's usually smaller, and in an alloy it also counts how the atoms share the space.", "Our own script averages the atoms' charges, and gives any maximum of the density on a bond between two like atoms of a non-metal or metalloid to those atoms.", "Electrons between the atoms, as in an electride, count as an atom's unless the density has a maximum there.", "The values leave out spin–orbit coupling."], "values": {"mean_charges_e": {"La": 1.58, "Ni": -0.46, "Au": -0.81, "Sn": -0.17}, "charges_of_unlike_sites_e": {"Ni1": -0.5, "Ni2": -0.51, "Ni3": -0.42, "Sn1": -0.03, "Sn2": -0.23}, "mean_basin_volumes_Å3": {"La": 22.1, "Ni": 16.1, "Au": 23.1, "Sn": 22.6}}, "structure": {"cell": {"a": 4.458, "c": 10.043}, "sites": [["La", "2g", 0, 0.5, 0.2471], ["Ni", "1a", 0, 0, 0], ["Ni", "1b", 0.5, 0.5, 0], ["Ni", "2g", 0, 0.5, 0.6277], ["Au", "1c", 0.5, 0.5, 0.5], ["Sn", "1d", 0, 0, 0.5], ["Sn", "2g", 0, 0.5, 0.8771]], "relaxed_in": "r²SCAN", "starting_structure": "a calculated one from the Alexandria database"}, "ground_state": {"method": "r²SCAN", "program": "our DFT code", "energy_above_hull_meV_per_atom": 57, "magnetic_order": "none"}, "run_times": {"this_property": ["Our DFT code, r²SCAN single point with Bader charges (10 atoms, 432 k-points): 57 s on 4 vCPUs (AMD EPYC)."]}}